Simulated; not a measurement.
{"formula": "GaTaSe2", "space_group": "P-6m2", "property": "band gap", "method": {"name": "HSE06, without phonons or spin–orbit coupling, but for the values that name the coupling", "program": "dft", "known_error": "In our tests HSE06 closed several narrow gaps, of up to 0.3 eV, and an optical one of 0.75 eV. A zero can also be false where the real crystal has a lower symmetry."}, "notes": ["The calculation keeps the crystal's symmetry, so it could miss a gap that needs orbitals or charges to order, or atoms to pair."], "values": {"band_gap_eV": 0.0, "band_gap_with_spin_orbit_eV": 0.0}, "structure": {"cell": {"a": 3.41, "c": 9.047}, "sites": [["Ga", "1a", 0, 0, 0], ["Ta", "1d", "1/3", "2/3", 0.5], ["Se", "2g", 0, 0, 0.3154]], "relaxed_in": "r²SCAN", "starting_structure": "a calculated one from the Alexandria database"}, "ground_state": {"method": "r²SCAN", "program": "dft", "energy_above_hull_meV_per_atom": 160, "band_gap_eV": 0.0, "band_gap_with_spin_orbit_eV": 0.0, "magnetic_order": "none"}, "notes_on_the_results": {"notes": ["When HSE06 is made self-consistent with spin–orbit coupling, there is still no gap."]}, "run_times": {"this_property": ["HSE06 single point with band energies (4 atoms, 192 k-points, bands at 5 k-points): 20 s on 16 vCPUs (AMD EPYC).", "HSE06 single point (4 atoms, 192 k-points): 11 s on 16 vCPUs (AMD EPYC).", "r²SCAN+SOC single point with band energies (4 atoms, 400 k-points, with a search for the band edges over many further k-points): 9 s on 16 vCPUs (AMD EPYC).", "HSE06+SOC single point with band energies (4 atoms, 192 k-points, bands at 2 k-points): 1.8 min on 16 vCPUs (AMD EPYC).", "Together these used 39 vCPU-minutes."]}}